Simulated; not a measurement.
{"formula": "TmMoO4Br", "space_group": "P-1", "property": "elastic stiffness", "method": {"name": "r²SCAN, from the stresses under strains of about 1% with the atoms relaxed, at 0 K", "program": "our DFT code", "known_error": "In our tests of r²SCAN on semiconductors and insulators without moments, the bulk modulus was typically 6% from the measured one (167 crystals), and the shear modulus 4%, mostly too high (57)."}, "notes": ["The constants are the independent ones, in Voigt's notation, with x along a and y in the plane of a and b.", "The first three moduli are a polycrystal's, as Hill's means of Reuss's and Voigt's bounds, and they give the sound speeds and the Debye temperature. The hydrostatic bulk modulus is a single crystal's, in the limit of zero pressure. The minimum conductivity is Cahill's estimate of what vibrations alone would carry in the same solid fully disordered, at high temperature, and isn't the crystal's.", "An elastically stable crystal can still have unstable vibrations.", "With 4f held in the core, any softening from those electrons' order or their response to a strain is left out. In our tests on 19 such crystals of trivalent lanthanides, eight of them elements, the bulk modulus was typically 4% from the measured one.", "The remaining notes are on the crystal's structure and ground state.", "Tm is calculated as trivalent, with its 4f electrons held in the core, so their moment and levels are left out. Its PAW file is pslibrary's, regenerated with an added f projector that was set by agreement with VASP.", "Tm's empty 4f level may really lie below the conduction band, and narrow the gap.", "The gap in r²SCAN is usually too narrow, unless a real 4f level lies inside it."], "caution": "The crystal's structure or ground state is in some doubt; see the notes after the results.", "structure": {"cell": {"a": 6.892, "b": 7.146, "c": 10.703, "alpha": 102.4, "beta": 108.04, "gamma": 95.41}, "sites": [["Tm", "2i", 0.122, 0.334, 0.2344], ["Tm", "2i", 0.1686, 0.0974, 0.7314], ["Mo", "2i", 0.2245, 0.8169, 0.1336], ["Mo", "2i", 0.2715, 0.5838, 0.6265], ["O", "2i", 0.0888, 0.0092, 0.1852], ["O", "2i", 0.1511, 0.6263, 0.199], ["O", "2i", 0.1564, 0.7771, 0.7037], ["O", "2i", 0.1524, 0.7366, 0.9571], ["O", "2i", 0.1666, 0.5018, 0.4478], ["O", "2i", 0.2295, 0.3903, 0.6971], ["O", "2i", 0.4621, 0.3459, 0.3317], ["O", "2i", 0.507, 0.1068, 0.7962], ["Br", "2i", 0.2356, 0.9905, 0.478], ["Br", "2i", 0.314, 0.2789, 0.0163]], "relaxed_in": "r²SCAN", "starting_structure": "a calculated one from the Materials Project"}, "values": {"bulk_modulus_GPa": 60.8, "shear_modulus_GPa": 28.2, "young_modulus_GPa": 73.4, "poisson_ratio": 0.3, "elastically_stable": true, "elastic_constants_GPa": {"C11": 104, "C12": 26.9, "C13": 39.9, "C22": 140, "C23": 26.7, "C33": 123, "C44": 16.8, "C55": 29.0, "C66": 19.8, "C14": -0.2, "C15": 5.5, "C16": 4.9, "C24": 4.5, "C25": -2.8, "C26": 2.3, "C34": 3.7, "C35": 3.5, "C36": 1.4, "C45": 1.3, "C46": 1.6, "C56": 5.2}, "density_g_per_cm3": 5.63, "hydrostatic_bulk_modulus_GPa": 60.2, "bulk_modulus_bounds_GPa": [60.2, 61.4], "shear_modulus_bounds_GPa": [25.2, 31.3], "universal_anisotropy_index": 1.2, "bulk_over_shear_modulus": 2.15, "young_moduli_along_x_y_z_GPa": [86.4, 128, 104], "linear_compressibilities_along_x_y_z_per_TPa": [6.55, 5.02, 5.04], "longitudinal_sound_speed_km_per_s": 4.18, "transverse_sound_speed_km_per_s": 2.24, "mean_sound_speed_km_per_s": 2.5, "debye_temperature_K": 288, "minimum_lattice_thermal_conductivity_W_per_m_K": 0.72}, "ground_state": {"method": "r²SCAN", "program": "our DFT code", "energy_above_hull_meV_per_atom": 0, "magnetic_order_without_4f_moments": "none"}, "notes_on_the_results": {"notes": ["The remaining notes are on the crystal's structure and ground state.", "Learned potentials relaxed some other structures of this formula and put them higher, and DFT didn't calculate them, so one may still be lower."]}, "run_times": {"this_property": ["Our DFT code, r²SCAN relaxation in a fixed cell for the elastic constants, 13 runs (28 atoms, 48 k-points): from 34 s (3 steps) to 77 s (7 steps) on 16 vCPUs, summing to 9.8 min."]}}